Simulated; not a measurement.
{"property": "binding energies and charge levels of a defect pair", "host": "diamond", "formula": "C", "space_group": "Fd-3m", "defect": "As on a site of C next to Ge on a site of C", "symbol": "As_C–Ge_C", "method": "The defects' values and the gaps are calculated by DFT, and not measured. The main ones are the hybrid HSE06's, with r²SCAN's beside them where those were obtained. The program is the DFT code, a plane-wave PAW code, at 420 eV, with one mean-value k-point in each supercell. In every functional the cell is held at r²SCAN's lattice, and the host's sites and the distances between them are r²SCAN's. At each charge r²SCAN relaxed many starts in the small cell (sites, bonds made or broken, spins and random moves), and the best of those in the main cell. HSE06 then relaxed the best few at the charges that might be stable, with further starts where a carrier might settle on one atom. In the main cell the lowest states' energies add r²SCAN's change from that k-point to a 2×2×2 mesh. Charged cells have Kumagai and Oba's correction (Phys. Rev. B 89, 195205), by our own code, with the static permittivity. Band edges are the perfect crystal's in the same functional, a hybrid's from a coarse mesh plus r²SCAN's change to a fine one, and they aren't shifted to the measured gap. A state of the pair counts only if its parts' own sites are within 1.33 times the shortest distance between such sites, or a guest that has left its site is itself that near. A charge that had seemed stable with them further apart had a second search, for nearest pairs alone. Some of the pair's states weren't run in the large cell. As a check of the size, r²SCAN's lowest structures were relaxed again in the large cell. There is no spin–orbit coupling, dispersion term or vibrational energy. Each run's spin is collinear and fixed. Open shells with no net spin were tried only on dangling bonds in a covalent crystal, or where some moments had turned over by themselves. Holes on separate anions were mostly tried only with parallel spins, so their net spin is undecided.", "known_error": "Against 60 measured levels of pairs, most of them in Si and none a deep one in an oxide, this method's HSE06 missed by 0.09 eV on average and by at most 0.42, so close levels or spins may be in the wrong order, and 14 of the 60 came out metastable or at or beyond a band's edge. Against 18 measured binding energies HSE06 missed by 0.21 eV on average and by at most 0.74, nearly always binding too strongly. Other functionals' values weren't checked against measurements. Levels in wide-gap oxides and nitrides are probably less sure, since they move with the share of exact exchange. The large cell moved about 95% of r²SCAN's levels and bindings by 0.09 eV or less, though it tends to move a layered host's further. Searching 61 defects again, with three times the random moves, found a lower state in HSE06 for 5 of them, by 0.2 to 0.5 eV, and at 7 of 183 stable charges.", "definitions": "The two parts are nearest neighbours of their kinds of site, and an interstitial lies beside its partner or on an atom beside it. A binding energy is the separate parts' energy less the pair's, so it's positive where they attract. At a fixed charge the parts share it in the cheapest way that their counted states allow, which may leave a hole (h⁺) or an electron (e⁻) to the crystal. At a given Fermi level each has its own stable charge, and electrons come and go at that level. A neutral defect is the lowest of its neutral state and its charged ones with their carriers given to the crystal, at the band's edge or self-trapped. Each charge has the lowest sites, shape and spin that were found for it, so a level may join states on unlike sites. Levels are thermodynamic. Stable charges, structures and unlabelled values are HSE06's. A level at or just beyond an edge is of a localised state, and may lie inside the real gap, above all where HSE06's is too narrow. Another functional's values are for the same charges, from its own valence band, and may lie outside its own gap. They're left out where no such state was obtained in it, or its lowest isn't counted. A state isn't counted if a carrier has over 30% of its weight spread on the far half of the atoms, so shallow, hydrogen-like levels are missing, and such a donor or acceptor shows as charged across the gap. Nor is one in which the host breaks down at an extreme charge, by joining its anions with more holes than the parts bring or by further atoms leaving their sites, though most that have a milder charge's shape do count, as do most pairs with v_O at +2. Such states weren't searched in full. Where a note says that a state is so much lower as another defect, with its parts further apart or in a distorted cell, that is before any charge correction. A state's energy is its cell's less the perfect cell's, with its electrons exchanged at the valence band's top and no reservoir for its atoms. Its nearest atoms are in Å from its middle. An atom's moment is the spin in its share of the cell, which can be a neighbour's dangling bond's. A small v is a vacancy.", "notes_with_values_in_HSE06_unless_they_name_another_method": ["Some of these results are doubtful; see the notes after them."], "band_gap_eV": {"HSE06": 5.3, "r2SCAN": 4.36}, "binding_energies": {"at_fixed_charge": [{"reaction": "As_C(+1) + Ge_C(0) → As_C–Ge_C(+1)", "binding_eV": {"HSE06": -2.15, "r2SCAN": -2.16, "r2SCAN_in_the_large_cell": -2.09}}, {"reaction": "As_C(0) + Ge_C(0) → As_C–Ge_C(0)", "binding_eV": {"HSE06": -1.85, "r2SCAN": -1.94}}, {"reaction": "As_C(0) + Ge_C(0) + e⁻ → As_C–Ge_C(-1)", "binding_eV": {"HSE06": -1.65}}], "by_fermi_level_in_HSE06": [{"fermi_level": "the valence band's top", "reaction": "As_C(+1) + Ge_C(0) → As_C–Ge_C(+1)", "binding_eV": {"HSE06": -2.15}}, {"fermi_level": "mid-gap", "reaction": "As_C(+1) + Ge_C(0) → As_C–Ge_C(+1)", "binding_eV": {"HSE06": -2.15}}, {"fermi_level": "the conduction band's bottom", "reaction": "As_C(0) + Ge_C(0) + e⁻ → As_C–Ge_C(-1)", "binding_eV": {"HSE06": -1.65}}], "between_neutral_defects_in_HSE06": {"binding_eV": {"HSE06": -1.85}, "with_their_carriers_in_the_crystal": []}, "further_apart_in_r2SCAN": {"charge": 1, "about": "Some pairings beyond nearest neighbours, on the nearest pair's kinds of site, each relaxed once at its spin, with no search. A negative energy means that it's bound more strongly.", "pairings": [{"sites_apart_Å": 2.52, "energy_above_the_nearest_pair_eV": {"r2SCAN": -2.16}}, {"sites_apart_Å": 2.95, "energy_above_the_nearest_pair_eV": {"r2SCAN": -2.38}}, {"sites_apart_Å": 3.56, "energy_above_the_nearest_pair_eV": {"r2SCAN": -2.14}}]}}, "stable_charges_in_HSE06": [1, 0, -1], "charge_transition_levels": [{"transition": "(+1/0)", "above_valence_band_eV": {"HSE06": 4.79, "r2SCAN": 4.12}, "below_conduction_band_in_HSE06_eV": 0.52}, {"transition": "(0/-1)", "above_valence_band_eV": {"HSE06": 5.1, "r2SCAN": 4.63}, "below_conduction_band_in_HSE06_eV": 0.2}], "parts_alone": {"As_C": {"stable_charges_in_HSE06": [1, 0], "charge_transition_levels": [{"transition": "(+1/0)", "above_valence_band_eV": {"HSE06": 5.09, "r2SCAN": 4.33, "r2SCAN_in_the_large_cell": 4.23}, "below_conduction_band_in_HSE06_eV": 0.21}]}, "Ge_C": {"stable_charges_in_HSE06": [0], "charge_transition_levels": []}}, "states": [{"method": "HSE06, with r²SCAN's change to the finer mesh in its energy", "charge": 1, "stable_for_fermi_levels_eV": [0.0, 4.79], "net_spin_μB": 0, "structure": "One As lies on a 4-fold site of C, with 3 C at 1.75 Å and 1 Ge at 2.03 Å. One Ge lies 0.31 Å from a 4-fold site of C, with 3 C at 1.75 Å and 1 As at 2.03 Å. Those two atoms are 2.03 Å apart.", "energy_eV": {"HSE06": -8636.692}, "of_which_Kumagai_Oba_correction_eV": 0.612, "nearest_atoms": ["As 0.59 -0.59 0.59", "Ge -0.59 0.59 -0.59", "C -1.46 -0.64 -1.46", "C 0.64 1.46 -1.46", "C -1.46 1.46 0.64", "C 1.53 0.55 1.53", "C -0.55 -1.53 1.53", "C 1.53 -1.53 -0.55"]}, {"method": "HSE06, with r²SCAN's change to the finer mesh in its energy", "charge": 0, "stable_for_fermi_levels_eV": [4.79, 5.1], "net_spin_μB": 1, "structure": "One As lies 0.34 Å from a 4-fold site of C, with 3 C at 1.78 Å and 1 Ge at 2.05 Å. One Ge lies on a 4-fold site of C, with 3 C at 1.76 Å and 1 As at 2.05 Å. Those two atoms are 2.05 Å apart. Its largest moments, in μB, are 0.20 on As, 0.12 on C and 0.12 on C.", "energy_eV": {"HSE06": -8631.904}, "of_which_Kumagai_Oba_correction_eV": 0, "nearest_atoms": ["As 0.59 -0.59 0.60", "Ge -0.59 0.59 -0.60", "C -1.53 1.53 0.54", "C -1.53 -0.55 -1.54", "C 0.55 1.53 -1.54", "C 1.46 -1.46 -0.69", "C 1.48 0.70 1.45", "C -0.70 -1.48 1.45"], "next_state_found": {"method": "HSE06", "higher_by_eV": {"HSE06": 0.83}, "net_spin_μB": 1, "structure": "One As lies on a 4-fold site of C, with 3 C at 1.76 to 1.77 Å and 1 Ge at 2.07 Å. One Ge lies 0.46 Å from a 4-fold site of C, with 6 C at 1.72 to 2.33 Å and 1 As at 2.07 Å. Those two atoms are 2.07 Å apart. Its largest moments, in μB, are 0.30 on C and 0.28 on C."}}, {"method": "HSE06, with r²SCAN's change to the finer mesh in its energy", "charge": -1, "stable_for_fermi_levels_eV": [5.1, 5.3], "net_spin_μB": 0, "structure": "One As lies on a 4-fold site of C, with 4 C at 1.80 to 2.20 Å and 1 Ge at 2.18 Å. One Ge lies 0.77 Å from a 4-fold site of C, with 6 C at 1.70 to 2.25 Å and 1 As at 2.18 Å. Those two atoms are 2.18 Å apart. Of the host's other atoms, these have drawn apart: C–C from 1.54 to 2.44 Å.", "energy_eV": {"HSE06": -8626.802}, "of_which_Kumagai_Oba_correction_eV": 0.006, "nearest_atoms": ["As 0.53 -0.67 0.67", "Ge -0.53 0.67 -0.67", "C 1.15 0.82 -0.82", "C 1.59 0.28 1.77", "C 1.59 -1.77 -0.28", "C -1.37 -0.83 -1.22", "C -1.37 1.22 0.83", "C -0.41 -1.78 1.78", "C -0.59 2.03 -2.03"], "next_state_found": {"method": "HSE06, with r²SCAN's change to the finer mesh in its energy", "higher_by_eV": {"HSE06": 0.33}, "net_spin_μB": 0, "structure": "One Ge lies on a 4-fold site of C, with 3 C at 1.77 Å and 1 As at 2.06 Å. One As lies 0.43 Å from a 4-fold site of C, with 6 C at 1.82 to 2.28 Å and 1 Ge at 2.06 Å. Those two atoms are 2.06 Å apart."}}, {"method": "HSE06, with r²SCAN's change to the finer mesh in its energy", "charge": -2, "stable_for_fermi_levels_eV": null, "net_spin_μB": 1, "structure": "One As lies on a 4-fold site of C, with 6 C at 1.85 to 2.10 Å and 1 Ge at 2.35 Å. One Ge lies between the sites, with 9 C at 1.81 to 2.32 Å and 1 As at 2.35 Å. A 4-fold site of C is empty, 1.29 Å from the As and 1.06 Å from the Ge. Those two atoms are 2.35 Å apart. Of the host's other atoms, these have drawn apart: C–C from 1.54 to 2.47 Å, C–C from 1.54 to 2.26 Å and C–C from 1.54 to 2.47 Å. Its largest moments, in μB, are 0.40 on C and 0.29 on C.", "energy_eV": {"HSE06": -8620.833}, "of_which_Kumagai_Oba_correction_eV": 0.606}, {"method": "HSE06, with r²SCAN's change to the finer mesh in its energy", "charge": -3, "stable_for_fermi_levels_eV": null, "net_spin_μB": 0, "structure": "One As lies on a 4-fold site of C, with 6 C at 1.88 to 1.95 Å and 1 Ge at 2.35 Å. One Ge lies between the sites, with 9 C at 1.84 to 2.28 Å and 1 As at 2.35 Å. A 4-fold site of C is empty, 1.28 Å from the As and 1.06 Å from the Ge. Those two atoms are 2.35 Å apart. Of the host's other atoms, these have drawn apart: C–C from 1.54 to 2.46 Å, C–C from 1.54 to 2.46 Å and C–C from 1.54 to 2.46 Å.", "energy_eV": {"HSE06": -8615.765}, "of_which_Kumagai_Oba_correction_eV": 1.779}], "search": {"charges_tried": [-5, -4, -3, -2, -1, 0, 1, 2, 3], "r2SCAN_relaxations_in_the_small_cell": 464, "r2SCAN_relaxations_in_the_main_cell": 34, "HSE06_relaxations": 15}, "host_crystal": {"lattice": "relaxed in r²SCAN", "primitive_cell_Å": ["0.0000 1.7800 -1.7800", "-1.7800 -1.7800 0.0000", "0.0000 1.7800 1.7800"], "atoms_Å": ["C -1.3350 0.4450 -1.3350", "C -0.4450 1.3350 1.3350"], "static_permittivity_in_r2SCAN_xx_yy_zz": [5.8, 5.8, 5.8], "supercells": {"small": {"atoms": 96, "nearest_image_Å": 8.7}, "main": {"atoms": 216, "nearest_image_Å": 10.7, "matrix": [[-3, 0, 3], [-3, 0, -3], [-3, -6, -3]], "k_point": [0.23, -0.23, -0.25]}, "large": {"atoms": 512, "nearest_image_Å": 14.2}}}, "notes_on_the_results": {"notes_with_values_in_HSE06_unless_they_name_another_method": ["As_C–Ge_C(-1) was, in r²SCAN, 1.60 eV lower with its parts further apart, which isn't counted.", "As_C–Ge_C(-1) was, in HSE06, 1.55 eV lower with its parts further apart, which isn't counted.", "As_C–Ge_C(-2) was, in r²SCAN, 2.00 eV lower with its parts further apart, which isn't counted.", "As_C–Ge_C(-2) was, in HSE06, 1.94 eV lower with its parts further apart, which isn't counted."]}, "run_times": ["search of many r²SCAN relaxations, four at a time, in the small cell, 13 runs (96 atoms): 214 to 1,520 s each on 16 vCPUs (AMD EPYC, Intel Xeon).", "r²SCAN relaxation, in the main cell, 38 runs: 29 to 437 s each on 8 vCPUs (AMD EPYC, Intel Xeon).", "HSE06 band edges, in the primitive cell (2 atoms): 8 s on 32 vCPUs (AMD EPYC).", "r²SCAN band edges, in the primitive cell, 2 runs (2 atoms): 6 to 27 s each on 32 vCPUs (AMD EPYC).", "HSE06 relaxation, in the main cell, 7 runs: 4 to 10 s each on one H100.", "r²SCAN single point, in the main cell on 2×2×2 k-points, 23 runs: 36 to 229 s each on 16 vCPUs (AMD EPYC, Intel Xeon).", "r²SCAN single point, in the main cell, 8 runs: 22 to 85 s each on 8 vCPUs (AMD EPYC, Intel Xeon).", "r²SCAN relaxation, in the large cell: 44 s on 32 vCPUs (AMD EPYC).", "r²SCAN relaxation, in the large cell, 2 runs: 5 to 6 s each on one H100.", "HSE06 relaxation, in the main cell, 9 runs: 66 to 567 s each on 16 vCPUs (Intel Xeon)."]}